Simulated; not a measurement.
{"material": "amorphous SiO₂/largely crystalline HfO₂ with an oxide layer of 50% Ca and 50% Mg, at 10.9×10¹⁴ cations/cm²", "family": "thinner and thicker dipole layers between amorphous silica and largely crystalline hafnia", "design": {"dopant": "Ca", "codopant": "Mg", "share": 50, "cations": 12}, "added_cations_1e14_per_cm2": {"Ca": 5.44, "Mg": 5.44}, "method": "Learned potentials made this structure. NEP89 quenched the two films, and PET-MAD relaxed them, and then, with every mass set to 25 u, melted the middle of the stack at 5000 K, held it at 3200 K for 4.5 ps, cooled it to 1400 K in 9 ps and then to 100 K, and relaxed it. r²SCAN at 500 eV (PAW, Γ point, dipole correction) then relaxed it for up to 12 steps, towards 0.12 eV/Å. Atoms tagged 0 stayed where the potentials put them, and those tagged 2 moved as one body. The undoped stacks' and crystalline oxides' values were calculated beforehand in the DFT code, with the same PAW files. A threshold shift is the vacuum step of a blank, which is the same stack with a layer of HfO₂, less this stack's. The blank's layer has as many cations as this one. What HSE06 adds to the blank is taken from a blank with eight. No cell was tested for whether bonds still join the silica to the hafnia.", "check_against_measurements": "At this dose the method failed its check. With La, Al and Y, mean shifts from the blank were 0.37 V off, where predicting no shift gives 0.29, though the three came out in the measured order. From the stack with no layer, which wasn't the check's zero, they were 0.20 V off. The measured values were interpolated or scaled from other doses, and the other elements and quantities are unchecked at this one. No measured shift was compared for Ca. Measured with Mg alone, in other stacks: −0.2 V (Ritzenthaler et al., ICICDT 2015) and −0.5 V (Sato et al., VLSI Symposium 2008), both at unknown doses.", "limits": "There is no silicon channel, gate metal or fixed charge, and the layer was put at the interface by hand. The potentials have no explicit long-range electrostatics. PET-MAD's energies favour large dipoles more than r²SCAN's do, so it probably exaggerates differences between layers. The slab's free faces can set its gap. The melt's height is fixed by an assumed volume for each oxide, which the added thickness mostly repeats.", "note": "This is one small glass. Its step scatters from glass to glass by 0.6 to 1.2 V, depending on the layer, so only the mean of many is a prediction. A state's shares are as the DFT code divides it among the atoms, and another division would give other shares.", "zero_of_the_shifts": "The blank only adds HfO₂ to HfO₂, which should shift nothing, yet its vacuum step lies 0.41 ± 0.05 V from that of the stack with no layer, for an unknown cause. So the zero of these shifts is unsure by about that much, and those from the blank were mostly more negative than the measured ones.", "threshold_shift_of_all_cells_V": {"mean": -1.0, "standard_error": 0.08, "cells": 127, "mean_from_the_stack_with_no_layer": -0.579}, "r2SCAN": {"vacuum_step_hafnia_less_silica_eV": -1.168, "slab_gap_eV": 4.051, "highest_filled_state_shares": {"O": 0.93, "Si": 0.01, "Hf": 0.03, "Ca": 0.02, "Mg": 0.01}, "lowest_empty_state_shares": {"O": 0.4, "Si": 0.0, "Hf": 0.6, "Ca": 0.0, "Mg": 0.0}, "threshold_shift_V": -0.919, "largest_force_left_eV_per_angstrom": 0.38, "dopants": {"Ca": {"effective_coordination_number": 5.05, "oxygen_bond_angstrom": 2.365, "share_of_its_oxygens_on_Si": 0.5, "share_of_its_oxygens_on_Hf": 0.62}, "Mg": {"effective_coordination_number": 4.29, "oxygen_bond_angstrom": 2.017, "share_of_its_oxygens_on_Si": 0.45, "share_of_its_oxygens_on_Hf": 0.6}}, "Si_O_Si_bridges": 40, "oxygens_on_one_Si": 16, "O_O_bonds": 0}, "structure_from_the_learned_potentials": {"cell_angstrom": [10.5, 10.5, 29.0], "elements": "O O Si O Si O O O O O Si Si O O O O O O O Si O O Si O O O O O Si O O O O Si O Si O Si O O Si O O O Si O O O Si O Si Si Si Si Si O O O O O O O O O Si Si Si Si O Si O Si O O O Hf O O O O O O O Hf Hf O O O O O Hf Hf O O O O O O Hf Hf O O Hf O Hf O O Hf Hf O Hf Hf O O Hf O Hf O O Hf O O O O O O Hf O Hf O O Hf O O O Hf O Hf Hf O O Hf Hf O O O Ca O O Mg Ca Mg Mg O Ca O Mg Ca Mg O Ca O O O Ca Mg O O", "tags": "111011001000011111000100110010101011101010011011010000000011000001111111212212121112222111212211112111111221122112221222212122221122111211222112111111111111111111111111", "positions_angstrom": [[3.023, 4.58, 13.088], [10.203, 4.627, 9.43], [1.242, 0.79, 9.151], [2.556, 7.418, 8.59], [8.047, 4.275, 16.304], [7.677, 5.862, 16.32], [2.048, 0.667, 7.762], [3.734, 3.728, 5.829], [1.394, 9.687, 9.704], [0.396, 8.59, 7.545], [4.088, 7.032, 8.239], [5.14, 9.681, 6.71], [4.251, 5.845, 7.152], [0.057, 7.728, 16.605], [0.903, 2.692, 14.192], [7.816, 1.772, 13.525], [4.681, 10.285, 11.58], [0.362, 7.283, 9.931], [7.866, 5.01, 7.44], [4.957, 4.532, 6.513], [5.914, 10.472, 7.912], [8.235, 10.453, 9.16], [1.022, 4.642, 8.403], [4.654, 8.32, 7.449], [3.762, 5.826, 16.09], [6.299, 8.864, 10.014], [7.579, 8.41, 7.741], [7.849, 2.363, 8.179], [8.396, 0.869, 12.296], [9.134, 9.117, 5.668], [2.515, 0.247, 13.163], [1.551, 3.405, 7.491], [6.952, 4.436, 9.733], [1.189, 8.236, 8.893], [9.757, 0.259, 12.911], [6.01, 9.419, 11.517], [5.855, 10.382, 14.255], [7.139, 3.821, 8.259], [4.895, 4.507, 11.293], [9.204, 5.132, 5.297], [4.59, 4.362, 12.882], [6.347, 9.361, 5.635], [3.873, 10.435, 6.037], [1.962, 5.14, 9.657], [6.449, 6.839, 12.939], [7.524, 7.031, 5.554], [6.808, 6.265, 11.464], [10.276, 1.399, 8.852], [2.306, 0.413, 6.179], [1.92, 1.641, 10.336], [7.704, 5.474, 5.891], [7.001, 9.549, 8.735], [0.225, 5.644, 5.684], [2.143, 3.384, 5.949], [7.676, 8.526, 6.115], [5.615, 3.677, 7.73], [6.231, 4.824, 5.485], [2.024, 1.841, 5.446], [4.979, 6.454, 9.49], [8.622, 1.789, 10.908], [0.423, 7.21, 5.228], [0.58, 5.734, 7.278], [1.295, 9.807, 5.513], [1.266, 4.502, 5.12], [0.193, 8.676, 5.953], [5.887, 5.441, 10.418], [0.523, 5.728, 10.428], [8.722, 1.472, 9.302], [0.451, 5.431, 11.963], [2.649, 4.776, 16.602], [3.17, 3.272, 16.583], [0.41, 3.588, 15.43], [9.206, 6.932, 22.045], [1.075, 8.02, 14.232], [7.457, 9.685, 23.819], [5.71, 8.396, 23.439], [8.849, 8.118, 18.745], [2.211, 4.412, 21.856], [5.989, 8.195, 18.261], [3.961, 2.002, 23.878], [8.31, 3.38, 17.653], [2.535, 2.583, 19.012], [5.529, 0.295, 18.136], [9.213, 3.153, 23.444], [0.458, 0.568, 22.345], [5.715, 4.404, 21.859], [0.462, 2.002, 23.872], [2.049, 5.343, 18.031], [4.187, 1.109, 15.852], [0.584, 0.425, 20.187], [9.208, 8.397, 23.438], [9.331, 9.719, 19.746], [3.954, 9.686, 23.813], [7.458, 7.244, 23.866], [7.511, 2.968, 19.948], [0.387, 2.579, 16.696], [3.914, 8.303, 20.026], [0.513, 8.464, 19.962], [7.458, 5.813, 22.339], [7.278, 1.585, 18.336], [7.409, 0.091, 20.052], [2.156, 8.134, 18.024], [3.913, 1.631, 17.784], [3.936, 5.163, 20.135], [2.308, 9.46, 19.694], [3.956, 7.246, 23.865], [3.959, 4.441, 23.811], [2.035, 4.322, 19.811], [0.695, 1.62, 18.472], [0.454, 9.687, 23.81], [3.957, 5.815, 22.339], [6.118, 1.753, 14.703], [7.441, 5.618, 20.179], [7.463, 2.0, 23.88], [3.959, 0.568, 22.351], [0.46, 4.443, 23.807], [1.695, 8.842, 16.079], [5.712, 9.655, 21.861], [2.209, 6.934, 22.041], [5.713, 3.15, 23.446], [2.212, 1.682, 22.057], [9.316, 0.697, 18.285], [5.708, 6.928, 22.049], [3.922, 0.351, 20.173], [2.206, 9.658, 21.855], [9.211, 4.407, 21.856], [2.212, 3.154, 23.441], [5.712, 1.679, 22.064], [5.847, 4.318, 19.688], [0.213, 3.15, 19.667], [9.209, 1.683, 22.06], [7.46, 0.565, 22.352], [0.494, 5.656, 20.222], [7.374, 10.168, 11.915], [2.218, 0.253, 17.957], [2.208, 8.398, 23.435], [3.56, 8.639, 15.247], [5.512, 9.512, 19.723], [0.458, 5.817, 22.334], [7.463, 4.441, 23.814], [9.203, 9.658, 21.859], [9.059, 4.305, 19.665], [0.202, 7.084, 18.492], [0.459, 7.247, 23.861], [5.461, 2.744, 18.465], [0.943, 0.04, 15.41], [5.63, 9.5, 16.271], [7.299, 1.08, 16.338], [5.03, 2.953, 13.487], [2.958, 0.384, 11.311], [9.563, 6.718, 14.82], [4.184, 9.725, 13.615], [2.4, 1.403, 14.839], [5.358, 5.718, 13.635], [1.424, 3.393, 12.035], [7.656, 7.188, 13.86], [5.685, 5.301, 16.008], [2.8, 6.576, 14.054], [7.455, 6.728, 18.235], [1.336, 4.939, 15.581], [9.375, 1.047, 15.233], [9.385, 5.606, 18.224], [5.532, 8.184, 12.556], [9.374, 4.157, 15.278], [4.057, 6.832, 18.37], [0.813, 9.817, 13.467], [5.803, 5.424, 18.068], [6.709, 3.649, 15.607]]}, "structure_after_r2SCAN": {"cell_angstrom": [10.5, 10.5, 29.0], "elements": "O O Si O Si O O O O O Si Si O O O O O O O Si O O Si O O O O O Si O O O O Si O Si O Si O O Si O O O Si O O O Si O Si Si Si Si Si O O O O O O O O O Si Si Si Si O Si O Si O O O Hf O O O O O O O Hf Hf O O O O O Hf Hf O O O O O O Hf Hf O O Hf O Hf O O Hf Hf O Hf Hf O O Hf O Hf O O Hf O O O O O O Hf O Hf O O Hf O O O Hf O Hf Hf O O Hf Hf O O O Ca O O Mg Ca Mg Mg O Ca O Mg Ca Mg O Ca O O O Ca Mg O O", "tags": "111011001000011111000100110010101011101010011011010000000011000001111111212212121112222111212211112111111221122112221222212122221122111211222112111111111111111111111111", "positions_angstrom": [[2.934, 4.77, 12.941], [10.159, 4.609, 9.387], [1.301, 0.763, 9.195], [2.556, 7.418, 8.59], [7.816, 4.54, 16.061], [7.346, 6.08, 16.12], [2.048, 0.667, 7.762], [3.734, 3.728, 5.829], [1.332, 9.673, 9.692], [0.396, 8.59, 7.545], [4.088, 7.032, 8.239], [5.14, 9.681, 6.71], [4.251, 5.845, 7.152], [0.02, 7.846, 16.165], [0.619, 2.864, 14.02], [7.745, 1.914, 13.4], [4.671, 10.337, 11.576], [0.301, 7.289, 9.879], [7.866, 5.01, 7.44], [4.957, 4.532, 6.513], [5.914, 10.472, 7.912], [8.255, 10.453, 9.12], [1.022, 4.642, 8.403], [4.654, 8.32, 7.449], [3.545, 5.972, 15.764], [6.293, 8.9, 10.023], [7.579, 8.41, 7.741], [7.849, 2.363, 8.179], [8.346, 0.976, 12.213], [9.134, 9.117, 5.668], [2.586, 0.827, 13.089], [1.551, 3.405, 7.491], [6.955, 4.414, 9.73], [1.189, 8.236, 8.893], [9.726, 0.414, 12.808], [6.0, 9.461, 11.528], [5.843, 10.524, 14.108], [7.139, 3.821, 8.259], [4.822, 4.542, 11.154], [9.204, 5.132, 5.297], [4.482, 4.439, 12.735], [6.347, 9.361, 5.635], [3.873, 10.435, 6.037], [1.887, 5.146, 9.715], [6.491, 6.856, 12.834], [7.524, 7.031, 5.554], [6.828, 6.256, 11.377], [10.325, 1.408, 8.92], [2.306, 0.413, 6.179], [2.025, 1.704, 10.291], [7.704, 5.474, 5.891], [7.001, 9.549, 8.735], [0.225, 5.644, 5.684], [2.143, 3.384, 5.949], [7.676, 8.526, 6.115], [5.615, 3.677, 7.73], [6.231, 4.824, 5.485], [2.024, 1.841, 5.446], [5.011, 6.494, 9.46], [8.55, 1.87, 10.832], [0.423, 7.21, 5.228], [0.58, 5.734, 7.278], [1.295, 9.807, 5.513], [1.266, 4.502, 5.12], [0.193, 8.676, 5.953], [5.892, 5.451, 10.353], [0.394, 5.754, 10.39], [8.746, 1.47, 9.264], [0.221, 5.52, 11.936], [2.401, 4.949, 16.261], [2.828, 3.394, 16.214], [0.111, 3.797, 15.216], [9.008, 7.2, 21.773], [1.261, 8.326, 13.822], [7.259, 9.953, 23.547], [5.511, 8.664, 23.167], [8.693, 8.433, 18.322], [2.013, 4.68, 21.583], [5.836, 8.398, 18.089], [3.762, 2.27, 23.606], [8.074, 3.668, 17.435], [2.376, 2.87, 18.758], [5.394, 0.511, 17.918], [9.015, 3.421, 23.171], [0.26, 0.836, 22.072], [5.516, 4.672, 21.586], [0.264, 2.27, 23.6], [1.889, 5.536, 17.713], [4.165, 1.339, 15.686], [0.392, 0.677, 19.935], [9.009, 8.665, 23.165], [9.15, 9.966, 19.464], [3.756, 9.954, 23.541], [7.26, 7.512, 23.594], [7.333, 3.228, 19.726], [0.083, 2.806, 16.493], [3.707, 8.56, 19.768], [0.302, 8.712, 19.652], [7.26, 6.081, 22.067], [7.111, 1.84, 18.137], [7.232, 0.338, 19.811], [1.968, 8.38, 17.758], [3.764, 1.804, 17.62], [3.735, 5.454, 19.889], [2.101, 9.699, 19.432], [3.758, 7.514, 23.593], [3.76, 4.71, 23.539], [1.841, 4.609, 19.534], [0.535, 1.895, 18.26], [0.256, 9.956, 23.538], [3.759, 6.083, 22.067], [6.035, 1.907, 14.563], [7.245, 5.889, 19.89], [7.264, 2.268, 23.608], [3.761, 0.836, 22.079], [0.262, 4.711, 23.534], [1.643, 9.026, 15.782], [5.514, 9.923, 21.588], [2.011, 7.203, 21.769], [5.515, 3.418, 23.174], [2.013, 1.95, 21.785], [9.152, 0.965, 18.058], [5.51, 7.197, 21.777], [3.734, 0.622, 19.873], [2.008, 9.926, 21.583], [9.013, 4.675, 21.584], [2.013, 3.422, 23.169], [5.514, 1.947, 21.792], [5.637, 4.57, 19.436], [0.032, 3.431, 19.422], [9.011, 1.951, 21.787], [7.262, 0.833, 22.08], [0.306, 5.95, 19.922], [7.365, 10.232, 11.877], [2.04, 0.517, 17.738], [2.009, 8.666, 23.162], [3.583, 8.856, 15.123], [5.327, 9.74, 19.491], [0.26, 6.085, 22.061], [7.265, 4.709, 23.542], [9.004, 9.926, 21.586], [8.866, 4.578, 19.388], [-0.01, 7.352, 18.129], [0.261, 7.515, 23.589], [5.27, 2.978, 18.239], [0.939, 0.259, 15.201], [5.673, 9.662, 16.117], [7.204, 1.272, 16.166], [4.825, 2.94, 13.205], [3.484, 1.283, 11.445], [9.859, 6.827, 14.166], [4.069, 10.096, 13.607], [2.331, 1.84, 14.802], [5.337, 5.746, 13.492], [1.24, 3.486, 11.969], [7.757, 7.201, 13.66], [5.454, 5.46, 15.809], [3.057, 6.943, 13.708], [7.27, 6.955, 17.965], [1.059, 5.135, 15.302], [9.312, 1.143, 15.093], [9.19, 5.87, 17.926], [5.547, 8.185, 12.509], [9.118, 4.423, 15.028], [3.844, 7.078, 18.104], [0.946, 10.215, 13.184], [5.524, 5.643, 17.827], [6.497, 3.825, 15.384]]}, "run_times": ["melt and quench of 2 cells with the learned potential PET-MAD, 64 runs (168 atoms): 3,122 to 6,261 s each on 4 vCPUs (AMD EPYC, Intel Xeon).", "r²SCAN relaxation, 127 runs (168 atoms): 114 to 1,164 s each on 16 vCPUs (AMD EPYC, Intel Xeon).", "HSE06 single point, 4 runs (168 atoms): 612 to 856 s each on 16 vCPUs (AMD EPYC, Intel Xeon)."]}